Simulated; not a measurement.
{"formula": "MgAl2O4", "space_group": "Cmcm", "property": "Seebeck coefficient against doping and temperature", "of": {"carriers": "electrons"}, "method": {"name": "Boltzmann equation at a constant relaxation time, on r²SCAN's bands with spin–orbit coupling", "program": "The DFT code and BoltzTraP2 26.3.1", "known_error": "In our only tests with gaps over 1 eV in r²SCAN, on three oxides and TiCoSb, whose gaps reach 2.2 eV, it fell short of all 14 measured coefficients, typically by a third. Our checks add no k-points between the lines that a note describes, so a value can occasionally be off by several times what they show, above all where many bands cross near an edge, as in a supercell."}, "notes": ["Each mass is that of one parabolic band with as many electrons and the same conductivity or Seebeck coefficient.", "The values without an axis are for grains of all orientations side by side.", "While one sign of carrier conducts, the coefficient depends on how the relaxation time changes with energy, and not on its length. The second set of values has scattering in proportion to the density of states, which in doped crystals missed measurements by more, nearly always falling short, and sometimes had the wrong sign.", "The highest power factor is sought among the dopings of 10¹⁷ to 10²¹ per cm³ that give the coefficient the carriers' own sign, and leave the Fermi level within 0.5 eV of the gap.", "Doping only moves the Fermi level in the static crystal's bands, which is crude at 10²¹ per cm³. Phonon drag and polarons are left out, and whether the crystal can be so doped or so heated isn't calculated.", "The remaining notes are on the crystal's structure and ground state.", "The gap in r²SCAN is typically 20 to 30% too narrow, by our tests."], "values": {"net_doping_per_cm3": [1e+18, 1e+19, 1e+20, 1e+21], "seebeck_coefficient_microvolt_per_K": {"300 K": [-370, -183, -54, null], "600 K": [-460, -266, -101, null], "900 K": [-514, -318, -140, null]}, "seebeck_coefficient_with_scattering_by_density_of_states_microvolt_per_K": {"300 K": [-326, -144, -34, null], "600 K": [-414, -222, -68, null], "900 K": [-465, -270, -99, null]}, "seebeck_coefficient_by_axis_microvolt_per_K": {"a": {"300 K": [null, -183, -54, null], "600 K": [-461, -266, -102, null], "900 K": [-514, -318, -140, null]}, "b": {"300 K": [-370, -183, -54, null], "600 K": [-460, -266, -101, null], "900 K": [-513, -317, -139, null]}, "c": {"300 K": [-371, null, -54, null], "600 K": [null, null, -101, null], "900 K": [-514, -317, -139, null]}}, "conductivity_over_relaxation_time_1e18_per_ohm_m_s": {"300 K": [0.072, 0.72, 6.9, null], "600 K": [0.071, 0.7, 6.8, null], "900 K": [0.069, 0.69, 6.7, null]}, "conductivity_over_relaxation_time_by_axis_1e18_per_ohm_m_s": {"a": {"300 K": [null, 0.78, 7.5, null], "600 K": [0.077, 0.77, 7.4, null], "900 K": [0.075, 0.75, 7.3, null]}, "b": {"300 K": [0.071, 0.7, 6.7, null], "600 K": [0.069, 0.69, 6.6, null], "900 K": [0.067, 0.67, 6.5, null]}, "c": {"300 K": [0.068, null, 6.4, null], "600 K": [null, null, 6.3, null], "900 K": [0.065, 0.64, 6.2, null]}}, "fermi_level_above_the_conduction_band_bottom_eV": {"300 K": [-0.04, 0.03, 0.2, null], "600 K": [-0.15, -0.02, 0.19, null], "900 K": [-0.27, -0.08, 0.17, null]}, "conductivity_mass_in_electron_masses": {"300 K": [0.39, 0.39, 0.41, null], "600 K": [0.4, 0.4, 0.42, null], "900 K": [0.41, 0.41, 0.42, null]}, "seebeck_mass_in_electron_masses": {"300 K": [0.38, 0.38, 0.39, null], "600 K": [0.39, 0.39, 0.39, null], "900 K": [0.39, 0.39, 0.4, null]}, "highest_power_factor_over_relaxation_time_1e10_W_per_m_K2_s": {"300 K": 2.6, "600 K": 7.2, "900 K": 13}, "doping_at_that_power_factor_per_cm3": {"300 K": 2e+19, "600 K": 6e+19, "900 K": 1e+20}, "seebeck_coefficient_at_that_power_factor_microvolt_per_K": {"300 K": -132, "600 K": -134, "900 K": -135}, "gap_of_these_bands_eV": 6.16}, "structure": {"cell": {"a": 2.775, "b": 9.17, "c": 9.372}, "sites": [["Mg", "4c", 0, 0.1113, 0.25], ["Al", "8f", 0, 0.3656, 0.0731], ["O", "4a", 0, 0, 0], ["O", "4c", 0, 0.4518, 0.25], ["O", "8f", 0, 0.2699, 0.6101]], "relaxed_in": "r²SCAN", "starting_structure": "a calculated one from the Open Quantum Materials Database"}, "ground_state": {"method": "r²SCAN", "program": "dft", "energy_above_hull_meV_per_atom": 97, "magnetic_order": "none"}, "notes_on_the_results": {"notes": ["The bands have a gap of 6.16 eV, against a gap of 6.16 eV without spin–orbit coupling.", "Within 0.3 eV of their bottom, the conduction bands have minima at Γ (one valley).", "The sums count the calculated bands' states within 1.2 eV of the band edges, with BoltzTraP2's limit on the Fermi function's argument (fd._FD_XMAX) set to 60. For the second set, our script finds the mean squared velocity at each energy in bins of 0.005 meV, on up to eight randomly shifted k-meshes.", "BoltzTraP2 interpolated the bands from 680 k-points that symmetry leaves distinct, and misses further points near the edges by about 1 meV. The crystal's lattice planes lie up to 9.4 Å apart, so each k-point near a band edge was put on a line of 12 across the zone, at right angles to those planes. As a check, the sums were repeated with lines of half as many, and with a Fourier series that is smoother from one line to the next, each time with other random shifts. That changes the given tables of Seebeck coefficients and conductivities by 5% or less, with a coefficient's size taken as at least 86 μV/K and at most 500. Any that it changes by over 5%, or doesn't give, is null, as is an axis's coefficient wherever its conductivity is. So is any mass or power factor that rests on one, or itself changes by over 10%, or whose best doping isn't settled.", "A Seebeck coefficient is also null where the Fermi level would lie over 0.5 eV beyond the gap, which wasn't calculated.", "The remaining notes are on the crystal's structure and ground state.", "The crystal lies 97 meV per atom above another structure of this formula, a measured one (COD 9005807) in space group Fd-3m."]}, "run_times": {"this_property": ["r²SCAN+SOC single point with band energies, 4 runs (14 atoms, 80 k-points): from 10 s (bands at 68 k-points) to 28 s (bands at 121 k-points) on 16 vCPUs, summing to 71 s.", "r²SCAN+SOC single point with band energies (14 atoms, 80 k-points, bands at 229 k-points): 2.2 min on 4 vCPUs (Intel Xeon).", "BoltzTraP2, band interpolation and Boltzmann transport, 3 runs (14 atoms, 10 bands): from 17 s to 17 s (both of those: 680 irreducible k-points) on 4 vCPUs (AMD EPYC), summing to 51 s.", "BoltzTraP2, band interpolation and search for valleys (14 atoms, 10 bands, 227 irreducible k-points): 5 s on 4 vCPUs (Intel Xeon).", "Together these used 31 vCPU-minutes."]}}